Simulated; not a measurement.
{"formula": "CoNi2", "space_group": "P2_1/m", "property": "relaxed structure and formation energy", "method": {"name": "r²SCAN", "program": "dft", "known_error": "On magnetic metals in our tests, it missed measured formation enthalpies by 0.08 eV per atom and volumes by 2% on average. Its competing phases and elements may have used any of our builds. Put on one zero, their energies agreed within 0.13 meV per atom in nine of ten, but about one magnetic run in fifty ended in another state."}, "notes": ["A learned potential took the relaxation's first steps, and DFT finished it. No distortion of lower symmetry was looked for, except any that an order of spins or orbitals brings, so the crystal may be unstable against one.", "The hull is built from a list of measured and predicted phases of these elements, in the same method. Most of those were relaxed by a learned potential and then loosely by DFT, which in a few left the potential's cell as it was.", "In our tests the cohesive energies of 22 transition metals missed by 0.4 eV per atom on average, and a compound carries its elements' errors in proportion.", "The states at the Fermi level are averaged over about 0.1 eV.", "A label such as Ni1 counts that element's sites, in the structure's order.", "The formation energy is relative to ferromagnetic fcc Co (lower in r²SCAN than its usual form) and ferromagnetic fcc Ni.", "r²SCAN puts the magnetic metals Cr, Fe and Co too low in energy beside many of their compounds, so one that has been made can seem unstable, most of all where that element is among its competing phases. In our tests, the formation energies of CoSb, Co₂P, Zr₂Co, HfCo₂, FeGe, FeSi and Cr₃Si lay about 0.1 to 0.2 eV per atom above measured ones, but those of Pt's alloys with Cr or Fe (CrPt₃, FePt, FePt₃ and Fe₃Pt) lay about as far below.", "r²SCAN can give a metal moments that are too large, or that the real one lacks, and can choose the wrong order."], "structure": {"cell": {"a": 4.291, "b": 2.445, "c": 6.041, "beta": 90.3}, "sites": [["Co", "2e", 0.0864, 0.25, 0.3331], ["Ni", "2e", 0.4148, 0.25, 0.665], ["Ni", "2e", 0.7504, 0.25, 0.0013]], "relaxed_in": "r²SCAN", "before_relaxation": {"source": "a calculated one from the Alexandria database", "space_group": "P2_1/m", "cell": {"a": 4.328, "b": 2.472, "c": 6.098, "beta": 90.26}, "sites": [["Co", "2e", 0.0843, 0.25, 0.3343], ["Ni", "2e", 0.4154, 0.25, 0.665], ["Ni", "2e", 0.7513, 0.25, 0.0009]]}}, "values": {"formation_energy_eV_per_atom": 0.01, "energy_above_hull_meV_per_atom": 26, "cohesive_energy_eV_per_atom": 4.67, "band_gap_eV": 0.0, "states_at_fermi_level_per_eV_per_atom": 1.07, "unenhanced_sommerfeld_coefficient_mJ_per_K2_per_mol_of_atoms": 2.52, "density_g_per_cm3": 9.24, "volume_Å3_per_atom": 10.56, "magnetic_order": "ferromagnetic", "kind_of_order_is_decided_in_this_method": true, "net_moment_μB_per_formula_unit": 3.28, "dimensions_of_bonding": 3, "is_polar": false, "nearest_neighbours_Å": {"Co–Ni": 2.44, "Ni–Ni": 2.45}, "neighbours": {"Co": "8 Ni (1 at 2.44, 1 at 2.46 and 6 at 2.47 Å) and 4 Co (2 at 2.45 and 2 at 2.48 Å) [cuboctahedron]", "Ni1": "5 Co (1 at 2.44 and 4 at 2.47 Å) and 7 Ni (4 at 2.45, 2 at 2.46 and 1 at 2.48 Å) [cuboctahedron]", "Ni2": "9 Ni at 2.45 to 2.48 Å and 3 Co (1 at 2.46 and 2 at 2.47 Å) [cuboctahedron]"}, "lowest_mixture_of_other_formulas": [{"formula": "CoNi", "space_group": "Pmma", "share_of_atoms": 0.571, "formation_energy_eV_per_atom": -0.024, "structure_is_from": "our own calculations"}, {"formula": "CoNi8", "space_group": "I4/mmm", "share_of_atoms": 0.429, "formation_energy_eV_per_atom": -0.007, "structure_is_from": "Alexandria"}], "energy_above_that_mixture_meV_per_atom": 26}, "notes_on_the_results": {"notes": ["Another structure of this formula, one from Alexandria in space group Immm, lies 21 meV per atom below the crystal. That structure has a formation energy of −0.011 eV per atom and 10.6 Å³ per atom, and is listed with 3 atoms in its primitive cell. On its own mesh of k-points, that structure's gap is zero in r²SCAN."]}, "run_times": {"relaxation_and_ground_state": ["The learned potential PET-OMat, first guess at the structure, which DFT may not use (6 atoms): 9 s on 4 vCPUs (AMD EPYC).", "r²SCAN single point, 14 runs (6 atoms): from 8 s (700 k-points, light settings) to 35 s (700 k-points, spin-polarised, light settings) on 4 vCPUs (AMD EPYC), summing to 4.4 min.", "r²SCAN single point, 29 runs (spin-polarised): from 8 s (12 atoms, 360 k-points, light settings) to 29 s (12 atoms, 364 k-points, light settings) on 16 vCPUs, summing to 7.5 min.", "r²SCAN relaxation, 5 runs (spin-polarised): from 17 s (6 atoms, 600 k-points, 6 steps) to 29 s (12 atoms, 288 k-points, 7 steps) on 16 vCPUs (AMD EPYC), summing to 1.9 min.", "r²SCAN single point with band energies, 2 runs (6 atoms, 1,280 k-points, bands at 435 k-points, spin-polarised): 21 to 22 s each on 16 vCPUs (AMD EPYC).", "Together these used 3.0 vCPU-hours."]}}